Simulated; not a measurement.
{"material": "Pm-3m LaMg(110) on Fm-3m Rh₂P(110)", "family": "joints between two conductors", "design": {"substrate": "Rh2P", "film": "LaMg", "fit": 1}, "method": "One abrupt interface between two stoichiometric slabs in vacuum, at 0 K, with the film strained to the substrate. Indices are on the axes of each space group's standard setting. Each crystal was relaxed beforehand in r²SCAN+rVV10 in VASP. The learned potential PET-MAD ranked its faces and endings, and with D3 chose the arrangement, and but for magnetic metals and some other magnets set the film's thinning and inner displacements and each slab's far face, which DFT holds as they are. r²SCAN+rVV10 in our DFT code (PAW, 480 eV, dipole correction) relaxed up to 6 Å on each side of the interface, and the same atoms of each slab alone, for up to three pairs of endings. The values are those of the pair with the highest work of separation less the cost of its two cuts, which is the potential's less what the bare slabs gain in DFT.", "check_against_measurements": {"summary": "The works were compared with published values for 30 pairs. The 6 pairs of solid elements, whose values rest on estimated surface energies, were 0.27 J/m² off (root mean square), but the 24 of a metal on a carbide, nitride or boride, mostly measured as liquid drops and then raised by 28% (the median by which the solid metals' calculated surface energies exceed their liquids' measured surface tensions), were 1.3 J/m² too high on average, and their differences hardly beat predicting none (1.15 against 1.26 J/m²). The work functions of 41 faces, nearly all of elements, were 0.31 eV off, and 0.11 eV too low on average. Works between other compounds, and the distance, are unchecked. About a fifth of the library was added after this comparison: most of its magnets, ordered alloys and semimetals, every crystal of over 24 atoms, and those with Pr, Nd or a noble gas.", "properties": {"work of separation": {"bar": "missed, with an error in a change of 1.18 J/m², against a bar of 0.45 and 1.44 for predicting no change", "least_change_taken_as_resolved": "1.45 J/m²"}, "contact potential": {"bar": "missed, with an error in a change of 0.41 eV, against a bar of 0.30 and 0.82 for predicting no change", "least_change_taken_as_resolved": "0.45 eV"}}}, "warnings": ["Nothing tests how far the two crystals would react in time, or whether this interface could be grown. Other faces, endings or oxygen contents can give very different values."], "caution": "Some of these results are doubtful; see the notes after them.", "substrate": {"formula": "Rh2P", "space_group": "Fm-3m", "lattice_lengths_A": [5.498, 5.498, 5.498], "face": "(110)", "cells_in_the_ending": 1, "outer_planes_before_relaxing": "Rh₂P, Rh₂P at 1.9 Å", "on_the_relaxed_bare_face": "each element's outermost atom lies at a depth of 0.0 Å for Rh and 0.0 Å for P", "bare_work_function_eV": 4.88}, "film": {"formula": "LaMg", "space_group": "Pm-3m", "lattice_lengths_A": [3.963, 3.963, 3.963], "face": "(110)", "cells_in_the_ending": 1, "outer_planes_before_relaxing": "LaMg, LaMg at 2.8 Å", "on_the_relaxed_bare_face": "each element's outermost atom lies at a depth of 0.0 Å for Mg and 0.0 Å for La", "note": "The lattice lengths are the unstrained crystal's, and the bare levels the strained film's.", "bare_work_function_eV": 3.37}, "fit": "1 cell of LaMg(110) on 1 of Rh₂P(110), with [001] along [1-10], in 21.4 Å² and 28 atoms; the film is strained by −1.9% and −1.9% in the plane and +1.2% along its normal", "values": {"work_of_separation_J_per_m2": 3.64, "shortest_distance_across_A": 2.83, "contact_potential_eV": -1.51}, "standard_errors": {}, "definitions": {"work_of_separation_J_per_m2": "The energy to part the interface into two relaxed slabs, with the film still strained.", "shortest_distance_across_A": "The shortest distance between an atom of the substrate and one of the film.", "contact_potential_eV": "The film's work function less the substrate's, on the bare faces that join."}, "search": ["the learned potential PET-MAD, with D3's dispersion, relaxed 32 placings, and has a work of separation of 3.73 J/m² for this one", "Rh₂P ends, before relaxing and in one cell of its face, in Rh₂P, Rh₂P at 1.9 Å", "LaMg ends, before relaxing and in one cell of its face, in LaMg, LaMg at 2.8 Å"], "other_endings": [], "bonding": "shortest distance across 2.83 Å (Mg–Rh, the film's atom first); contacts within 1.17 times their covalent radii and 0.7 Å of both atoms' shortest: Mg–Rh 9.4 per nm² at 2.83 Å, La–Rh 18.7 per nm² at 2.94–2.95 Å, La–P 9.4 per nm² at 3.24–3.25 Å", "structure": {"cell_A": [[3.888, 0.0, 0.0], [0.0, 5.498, 0.0], [0.0, 0.0, 38.4]], "symbols": "Rh Rh P Rh Rh P Rh Rh P Rh Rh P Rh Rh P Rh Rh P La Mg La Mg La Mg La Mg La Mg", "substrate_atoms": 18, "positions_from_the_learned_potential_A": [[0.0, 4.12, 7.66], [3.89, 1.38, 7.66], [1.95, 2.75, 7.69], [1.94, 1.37, 9.58], [1.94, 4.13, 9.58], [0.0, 0.0, 9.53], [0.0, 4.13, 11.49], [3.89, 1.37, 11.49], [1.94, 2.75, 11.49], [1.94, 1.37, 13.42], [1.94, 4.13, 13.42], [0.0, 0.0, 13.42], [3.89, 4.11, 15.35], [3.89, 1.38, 15.36], [1.94, 2.75, 15.35], [1.94, 1.33, 17.29], [1.94, 4.17, 17.28], [0.0, 5.49, 17.31], [3.87, 2.74, 30.74], [1.93, 5.49, 30.71], [3.87, 5.5, 27.98], [1.93, 2.75, 28.01], [3.87, 2.75, 25.17], [1.93, 5.49, 25.17], [3.87, 5.47, 22.5], [1.93, 2.72, 22.07], [3.88, 2.73, 18.99], [1.93, 5.48, 19.74]], "relaxed_positions_A": [[0.0, 4.12, 7.66], [3.89, 1.38, 7.66], [1.95, 2.75, 7.69], [1.94, 1.37, 9.58], [1.94, 4.13, 9.58], [0.0, 0.0, 9.53], [0.0, 4.13, 11.49], [3.89, 1.37, 11.49], [1.94, 2.75, 11.49], [1.94, 1.38, 13.43], [1.94, 4.12, 13.43], [-0.0, -0.0, 13.43], [3.89, 4.11, 15.39], [3.89, 1.38, 15.39], [1.94, 2.75, 15.35], [1.94, 1.33, 17.32], [1.94, 4.17, 17.32], [-0.0, 5.5, 17.29], [3.88, 2.73, 30.9], [1.93, 5.47, 30.88], [3.88, 5.48, 28.15], [1.94, 2.74, 28.18], [3.88, 2.73, 25.34], [1.93, 5.48, 25.34], [3.88, 5.47, 22.62], [1.93, 2.72, 22.14], [3.88, 2.75, 19.02], [1.94, 5.49, 19.82]], "largest_force_eV_per_A": 0.017}, "notes_on_the_results": {"warnings": ["In the joined cell, through much of the slab of LaMg, some distances between neighbours have changed by about 0.3 Å beyond any strain, so it may no longer have the structure that is named."]}, "run_times": ["structure search with the learned potential PET-MAD and D3 (28 atoms): 95 s on 16 vCPUs (AMD EPYC).", "r²SCAN+rVV10 relaxation of a slab in our DFT code, 3 runs (10 to 28 atoms): 19 to 80 s each on 16 vCPUs (AMD EPYC, Intel Xeon).", "r²SCAN+rVV10 single point of a slab in our DFT code, 3 runs (10 to 28 atoms): 11 to 50 s each on 16 vCPUs (AMD EPYC)."]}